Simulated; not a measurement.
{"formula": "C8H10Br2MnN4O2", "space_group": "C2/c", "property": "lattice thermal conductivity", "of": {"temperature_K": 300}, "method": {"name": "the phonons' Boltzmann equation with three-phonon, four-phonon and isotope scattering but none by spins, and wave-like tunnelling between branches, on forces from r²SCAN+rVV10", "program": "The DFT code, phono3py 4.13 and FourPhonon 1.3, with our own scripts for the force constants", "known_error": "In our tests near 300 K, some in PBEsol, crystals that were too anharmonic for this method or had imaginary modes came out at 0.3 to 4 times the measured value."}, "notes": ["The forces are those of the antiferromagnetic state that was calculated, at 0 K. Heat that the spins carry is left out, and so is their scattering of phonons. That scattering would lower the lattice's part, above all where the spins are disordered. In our test at 300 K, MnF₂, MnO and MnTe, and NiO and Fe₂O₃ with a U, came out at 0.7 to 1.4 times their measured conductivities, but Cr₂O₃ at 3.4 times.", "Wavevectors q are in the reciprocal axes of the conventional cell.", "The remaining notes are on the crystal's structure and ground state.", "Without a U, the gap in r²SCAN+rVV10 of a compound with moments on an open d shell can be several times too narrow.", "r²SCAN+rVV10 can choose the wrong magnetic order, or give one to a crystal that really has none."], "caution": "Some of these results are doubtful; see the notes after them.", "structure": {"cell": {"a": 17.732, "b": 8.111, "c": 10.029, "beta": 123.63}, "sites": [["Mn", "4e", 0, 0.2083, 0.25], ["C", "8f", 0.044, 0.0356, 0.0242], ["C", "8f", 0.1607, 0.209, 0.1869], ["C", "8f", 0.1618, 0.0445, 0.9936], ["C", "8f", 0.2051, 0.1594, 0.1155], ["O", "8f", 0.0779, 0.2575, 0.7104], ["N", "8f", 0.0807, 0.0167, 0.4469], ["N", "8f", 0.0805, 0.146, 0.143], ["H", "8f", 0.0742, 0.3382, 0.7781], ["H", "8f", 0.0806, 0.3246, 0.6327], ["H", "8f", 0.1892, 0.2994, 0.2826], ["H", "8f", 0.1924, -0.0006, 0.9324], ["H", "8f", 0.2286, 0.2924, 0.8453], ["Br", "8f", 0.1172, 0.4244, 0.4526]], "relaxed_in": "r²SCAN+rVV10", "starting_structure": "a measured one from the Crystallography Open Database"}, "values": {"conductivity_W_per_m_K": null}, "ground_state": {"method": "r²SCAN+rVV10", "program": "dft", "energy_above_hull_meV_per_atom": 198, "magnetic_order": "antiferromagnetic"}, "notes_on_the_results": {"notes": ["The conductivity isn't settled, since the calculation gives its phonons a mean width of 58.7% of their frequencies, counting none as over 100%, which is too wide for the method, whose limit is 8%. That width may be the method's error, since the crystal has stiff bonds, with phonons up to 3657 cm⁻¹, and where such bonds swing, as in a molecular ion, this method can overstate four-phonon scattering. Without four-phonon scattering, whose calculated rates are unsure once they are so high, the mean width would be 6.4%. The fitted force constants give no imaginary phonon.", "Much of the heat would pass by tunnelling between modes, which this method overestimates in a crystal of weakly bound layers, chains or molecules. The solution itself came to 1.53 W/(m K), as a mean over directions. That and the figures below may be far off, and count as no values. In our tests, crystals that were too anharmonic mostly came out at 0.4 to 0.9 times their measured conductivities, but CuI at 4 times. The force constants were fitted to the forces in 70 randomly displaced supercells, with Born charges found by perturbation theory with PBEsol+U, on the crystal as relaxed in that, with a U of 3.9 eV on Mn.", "By direction, the solution came to 1.77 W/(m K) along a, 1.35 along b and 2.21 along c, and its principal values are 0.91, 1.35 and 2.33. The lowest lies 17° from the normal to b and c. The lowest isn't settled, since much of it is tunnelling between modes, which this method overestimates across weakly bound layers or chains. The middle principal value, 1.35, may be too high, since 92% of it is tunnelling between modes, which this method overestimates across weakly bound chains or molecules.", "The heat capacity is 1.72 MJ/(m³ K). In displacements as large as classical thermal motion's, the cubic forces are 12% of the harmonic ones. The strongest bonds set that figure, which says little of a loosely held atom. Over all the modes, most of which carry little heat, the phonons' widths are on average 58.7% of their frequencies, and would be 6.4% without four-phonon scattering. Four-phonon collisions make 64% of the scattering of those that carry the heat.", "Half of the heat is carried by phonons below 25 cm⁻¹, and nine tenths below 64, in a spectrum that reaches 3657 and whose widest gap runs from 1634 to 3160. Half is carried by free paths of over 3.4 nm, in modes that hold 0.59% of the heat capacity. Half is carried by phonons that are faster than 1.5 km/s, and half by those that live longer than 2.4 ps. These medians follow whichever modes still carry the heat, so more scattering can raise them.", "By frequency, in steps of 20 cm⁻¹ from zero, the shares of the heat are 22, 65, 2, 4, 1 and 1%, with 5% above 120. By branch, counted from the lowest at each wavevector, the first 6 carry 32, 36, 20, 1, 0 and 0%, and the other 156 together 11%.", "These are the 8 modes with the largest shares of the heat on this mesh of 90 wavevectors, each with its number of equivalent wavevectors, its frequency, speed and lifetime, and their joint share: branch 3 at q = (0, 1/5, 0), ×2, 26 cm⁻¹, 3.0 km/s, 3.4 ps, 9.7%; branch 1 at q = (0, 1/5, 0), ×2, 11 cm⁻¹, 1.3 km/s, 10 ps, 5.8%; branch 2 at q = (0, 1/5, 0), ×2, 14 cm⁻¹, 1.7 km/s, 5.4 ps, 5.2%; branch 2 at q = (0, 1/5, 1/3), ×4, 25 cm⁻¹, 1.5 km/s, 3.7 ps, 5.0%; branch 2 at q = (1/3, 1/5, 0), ×4, 22 cm⁻¹, 1.9 km/s, 2.4 ps, 4.8%; branch 2 at q = (1/3, 1/5, −1/3), ×4, 25 cm⁻¹, 1.7 km/s, 1.8 ps, 3.8%; branch 3 at q = (1/3, 1/5, 0), ×4, 32 cm⁻¹, 2.3 km/s, 1.2 ps, 3.7%; branch 2 at q = (1/3, 0, 0), ×2, 13 cm⁻¹, 1.9 km/s, 3.1 ps, 3.0%. The modes nearest Γ also stand for the longer waves that the mesh misses, so their shares, and those of the lowest frequencies, depend on the mesh. The four-phonon rates are sampled at random, so the lifetime and share of a mode that is scattered mostly that way can be far off.", "It would be 18% higher without four-phonon scattering, the same with one isotope of each element, and the same by relaxation times. Tunnelling between modes gives 95% of it, or 1.5 W/(m K), which is left out of the shares of the heat above. In grains of 100 nm, whose walls scatter every phonon, it is 1.53 W/(m K), or 100% as much. That includes 1.5 W/(m K) of tunnelling, which was calculated again with the walls' scattering added to the modes' widths. Of the heat in those grains, tunnelling aside, half is carried below 25 cm⁻¹ and nine tenths below 66, and the lowest three branches carry 87%. Tunnelling isn't calculated again for the mean values without four-phonon scattering and with one isotope of each element, but is held at 1.5 W/(m K).", "By the fitted force constants, the lowest optical mode at Γ is 40 cm⁻¹, with 83% of its kinetic energy on Br; and the lowest mode of the waves that double the cell, at the zone-boundary point q = (1, 0, 0), is 19 cm⁻¹, moving the atoms mostly along b, with 42% of its kinetic energy on Br, 20% on C, 15% on Mn and 13% on N. Under 40 cm⁻¹ the fit can be off by tens of cm⁻¹, and can hide a weak instability. A mode can be low because its atoms are heavy, so these shares needn't show which atom is held most loosely.", "At 300 K its phonons are strongly damped. Heat then also shifts their frequencies, which is left out, and can change the value by a third or more. The widths and the four-phonon share may be too high, and the conductivity too low, since the crystal has stiff bonds, with phonons up to 3657 cm⁻¹, and where such bonds swing, as in a molecular ion, this method can overstate four-phonon scattering. Hydrogen's zero-point motion is large, and its effect on the force constants is left out. In our test, r²SCAN gave LiH 1.5 times its measured conductivity, and NaH 3 times a pressed pellet's.", "In its harmonic spectrum, by frozen waves, a mode at Γ or on the zone's boundary is too soft, beside the calculation's noise, to be sure of its frequency or that it's real."]}, "run_times": {"this_property": ["Drawing of randomly displaced supercells: 10 s on 4 vCPUs (AMD EPYC).", "r²SCAN+rVV10 single point, 74 runs (spin-polarised): from 18 s (216 atoms, 2 k-points) to 3.8 min (270 atoms, 4 k-points) on 16 vCPUs (Intel Xeon), summing to 93 min.", "PBEsol+U single point (54 atoms, 24 k-points, spin-polarised): 16 s on 16 vCPUs (AMD EPYC).", "PBEsol+U relaxation, 2 runs (54 atoms, spin-polarised): 33 s (72 k-points, 2 steps) and 70 s (24 k-points, 14 steps) on 16 vCPUs (AMD EPYC).", "PBEsol+U single point with band energies, 2 runs (54 atoms, 72 k-points, spin-polarised): 38 s (bands at 10 k-points) and 1.7 min (bands at 47 k-points) on 16 vCPUs.", "PBEsol+U DFPT permittivity and Born charges with their ground state (54 atoms, 30 k-points, further k-points of its own for the field's response, spin-polarised): 3.4 min on 16 vCPUs (Intel Xeon).", "phono3py and FourPhonon, phonon Boltzmann transport with three-phonon scattering and randomly sampled four-phonon processes, after a fit of force constants to given forces (54 atoms, 90 three-phonon q-points): 39 min on 16 vCPUs (Intel Xeon).", "Together these used 37 vCPU-hours."]}}